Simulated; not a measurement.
{"formula": "Sc2PtSe", "space_group": "Cmcm", "property": "relaxed structure and formation energy", "method": {"name": "r²SCAN", "program": "dft", "known_error": "On compounds other than oxides and halides in our tests, it missed measured formation enthalpies by 0.06 eV per atom and volumes by 1.6% on average. Its competing phases and elements may have used any of our builds. Put on one zero, their energies agreed within 0.13 meV per atom in nine of ten, but about one magnetic run in fifty ended in another state."}, "notes": ["A learned potential took the relaxation's first steps, and DFT finished it. No distortion of lower symmetry was looked for, except any that an order of spins or orbitals brings, so the crystal may be unstable against one.", "The values with spin–orbit coupling rest on a further run, with no atom moved. All the others leave it out.", "The hull is built from a list of measured and predicted phases of these elements, in the same method. Most of those were relaxed by a learned potential and then loosely by DFT, which in a few left the potential's cell as it was.", "In our tests the cohesive energies of 22 transition metals missed by 0.4 eV per atom on average, and a compound carries its elements' errors in proportion.", "The states at the Fermi level are averaged over about 0.1 eV.", "A label such as Sc1 counts that element's sites, in the structure's order.", "The formation energy is relative to hcp Sc (ferromagnetic in r²SCAN, unlike the real metal; the moments lower that metal by about 40 meV per Sc atom), fcc Pt and trigonal Se.", "Our list of phases has no other structure of this formula, so none was compared."], "caution": "Some of these results are doubtful; see the notes after them.", "values": {"formation_energy_eV_per_atom": -1.561, "energy_above_hull_meV_per_atom": 16, "cohesive_energy_eV_per_atom": 5.63, "band_gap_eV": 0.0, "states_at_fermi_level_per_eV_per_atom": 0.7, "unenhanced_sommerfeld_coefficient_mJ_per_K2_per_mol_of_atoms": 1.65, "density_g_per_cm3": 7.65, "volume_Å3_per_atom": 19.76, "magnetic_order": "none", "formation_energy_with_spin_orbit_eV_per_atom": -1.559, "band_gap_with_spin_orbit_eV": 0.0, "states_at_fermi_level_with_spin_orbit_per_eV_per_atom": 0.54, "dimensions_of_bonding": 3, "is_polar": false, "nearest_neighbours_Å": {"Sc–Pt": 2.69, "Sc–Se": 2.74}, "neighbours": {"Sc1": "6 Pt (4 at 2.73 and 2 at 3.06 Å), 1 Se at 2.80 Å and 8 Sc (2 at 3.41, 4 at 3.59 and 2 at 3.69 Å)", "Sc2": "1 Pt at 2.69 Å, 5 Se (4 at 2.74 and 1 at 2.89 Å) and 6 Sc (4 at 3.59 and 2 at 3.69 Å)", "Pt": "7 Sc (1 at 2.69, 4 at 2.73 and 2 at 3.06 Å) and 2 Pt at 2.89 Å", "Se": "6 Sc (4 at 2.74, 1 at 2.80 and 1 at 2.89 Å) [SeSc₆ octahedron, angles 81 to 99°]"}, "lowest_mixture_of_other_formulas": [{"formula": "ScPt", "space_group": "Cmcm", "share_of_atoms": 0.5, "formation_energy_eV_per_atom": -1.32, "structure_is_from": "OQMD"}, {"formula": "ScSe", "space_group": "P6_3/mmc", "share_of_atoms": 0.5, "formation_energy_eV_per_atom": -1.836, "structure_is_by_analogy": true}], "energy_above_that_mixture_meV_per_atom": 16}, "structure": {"cell": {"a": 3.693, "b": 21.634, "c": 3.957}, "sites": [["Sc", "4c", 0, 0.0641, 0.25], ["Sc", "4c", 0, 0.327, 0.25], ["Pt", "4c", 0, 0.4513, 0.25], ["Se", "4c", 0, 0.1935, 0.25]], "relaxed_in": "r²SCAN", "before_relaxation": {"source": "a calculated one from the Alexandria database", "space_group": "Cmcm", "cell": {"a": 3.659, "b": 21.394, "c": 4.083}, "sites": [["Sc", "4c", 0, 0.0627, 0.25], ["Sc", "4c", 0, 0.3265, 0.25], ["Pt", "4c", 0, 0.4523, 0.25], ["Se", "4c", 0, 0.1932, 0.25]]}}, "notes_on_the_results": {"notes": ["Through its 1 Se, Sc1 shares corners with 5 Sc (Sc–Se–Sc 81 to 180°). Through its 5 Se, Sc2 shares edges with 8 Sc, and corners with 9 Sc (Sc–Se–Sc 81 to 180°). That count leaves out Pt.", "The ScPt in the mixture lies 15 meV per atom below a measured form, which is in space group Pm-3m (COD 1523662).", "The ScSe in the mixture lies 33 meV per atom below a measured form, which is in space group Fm-3m (COD 1537916).", "No lower state came from starting with parallel or opposed spins.", "Spin–orbit coupling's change in the states at the Fermi level is so large that it may come from a sharp peak in the density of states, and is then unreliable."]}, "run_times": {"relaxation_and_ground_state": ["The learned potential PET-MAD, first guess at the structure, which DFT may not use (8 atoms): 9 s on 4 vCPUs (Intel Xeon).", "r²SCAN single point, 10 runs (8 atoms): from 8 s (200 k-points, light settings) to 27 s (200 k-points, spin-polarised, light settings) on 4 vCPUs (AMD EPYC), summing to 2.8 min.", "r²SCAN single point, 2 runs (16 atoms, spin-polarised, light settings): 13 s (100 k-points) and 25 s (120 k-points) on 16 vCPUs (AMD EPYC).", "r²SCAN relaxation, 2 runs (8 atoms): 7 s (640 k-points, 4 steps) and 12 s (240 k-points, 7 steps) on 16 vCPUs (AMD EPYC).", "r²SCAN single point with band energies (8 atoms, 384 k-points, bands at 270 k-points): 12 s on 16 vCPUs (AMD EPYC).", "r²SCAN single point with density of states (8 atoms, 160 k-points, 1,280-point k-mesh for the density of states): 7 s on 16 vCPUs (AMD EPYC).", "r²SCAN+SOC single point with density of states (8 atoms, 160 k-points, 1,280-point k-mesh for the density of states): 25 s on 16 vCPUs (AMD EPYC).", "Together these used 39 vCPU-minutes."]}}